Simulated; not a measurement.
{"formula": "CsAuI2", "space_group": "C2/m", "property": "Mössbauer parameters", "of": {"nucleus": "197Au"}, "method": {"name": "r²SCAN+rVV10", "program": "dft", "known_error": "Those of linear gold(I) were 11 to 38% too small, and those of square-planar gold(III) up to 1.9 mm/s off, most of all where the measured one is near zero."}, "notes": ["Spin–orbit coupling is left out, which can move the gradients at and beside Au and I. In our tests it moved some heavy elements' by next to nothing, and Bi's in Bi₂Se₃ by over half.", "The remaining notes are on the crystal's structure and ground state.", "In our tests on compounds of Rh, Ir, Pd, Pt or Au with oxygen or a halogen, the gap in r²SCAN+rVV10 was typically 30 to 50% narrower than HSE06's, which may itself be too wide.", "With spin–orbit coupling a gap in r²SCAN+rVV10 is usually too narrow, so it needn't be nearer the real one than the gap without."], "caution": "The crystal's structure or ground state is in some doubt; see the notes after the results.", "values": {"sites": {"Au": {"isomer_shift_mm_per_s": null, "quadrupole_splitting_mm_per_s": -4.08, "Vzz_1e21_V_per_m2": -38.0, "asymmetry": 0.28, "Vzz_axis": "towards a neighbouring I"}}}, "structure": {"cell": {"a": 6.845, "b": 6.68, "c": 7.795, "beta": 110.47}, "sites": [["Cs", "2a", 0, 0, 0], ["Au", "2c", 0, 0, 0.5], ["I", "4i", 0.3789, 0, 0.7221]], "relaxed_in": "r²SCAN+rVV10", "starting_structure": "a calculated one from the Alexandria database"}, "ground_state": {"method": "r²SCAN+rVV10", "program": "dft", "energy_above_hull_meV_per_atom": 97, "magnetic_order": "none"}, "notes_on_the_results": {"notes": ["The parameters are for atoms at rest. Velocities are for the γ ray of 77.3 keV. The splitting has the sign of eQVzz, for the ground level's tabulated quadrupole moment Q of +547 mb (Stone, IAEA, INDC(NDS)-0833, 2021).", "At Au the isomer shift comes out as +0.75 mm/s.", "By Löwdin's projections in the DFT code, Au's d orbitals hold 9.79 electrons, and dxy + dx²−y² − (dxz + dyz)/2 − dz² is +0.17, with z along the axis of Vzz. These counts move charge from anions to cations, so they compare only between sites with like neighbours, and to about 0.03 electron. A positive imbalance makes Vzz more positive, but uneven p orbitals, which aren't counted, often outweigh it.", "The isomer shift is against a source in Pt, from the density at the nucleus by a straight line that is fitted to the measured shifts of 12 sites. It misses those by nearly a fifth of their range, so the shift isn't given as a value.", "The remaining notes are on the crystal's structure and ground state.", "The crystal's relaxation moved far from the starting structure.", "Another structure of this formula, one from Alexandria in space group P3_121, lies 8 meV per atom below the crystal."]}, "run_times": {"this_property": ["r²SCAN+rVV10 single point with electric field gradients (4 atoms, 243 k-points): 24 s on 4 vCPUs (Intel Xeon).", "r²SCAN+rVV10 single point (4 atoms, 243 k-points): 22 s on 4 vCPUs (Intel Xeon).", "Together these used 3.1 vCPU-minutes."]}}